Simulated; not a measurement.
{"formula": "Pd2Pt3Cu4", "space_group": "C2/m", "property": "Bader charges", "method": {"name": "r²SCAN, with Bader's analysis of the density", "program": "our DFT code", "known_error": "In our tests on over 100 crystals, our DFT code's and VASP's mean charges of an element differed by 0.01 e in the median, and by about 0.3 e at most, in perchlorates, where our DFT code's match a calculation with all the electrons."}, "notes": ["Sites are numbered by element in the order of the structure's list, and are given only where an element's atoms differ by 0.05 e or more.", "A Bader charge is not an oxidation state: in a salt it's usually smaller, and in an alloy it also counts how the atoms share the space.", "Our own script averages the atoms' charges, and gives any maximum of the density on a bond between two like atoms of a non-metal or metalloid to those atoms.", "Electrons between the atoms, as in an electride, count as an atom's unless the density has a maximum there.", "The values leave out spin–orbit coupling."], "structure": {"cell": {"a": 8.279, "b": 3.849, "c": 7.993, "beta": 105.52}, "sites": [["Pd", "4i", 0.3317, 0, 0.7835], ["Pt", "2a", 0, 0, 0], ["Pt", "4i", 0.3362, 0, 0.4401], ["Cu", "4i", 0.002, 0, 0.3332], ["Cu", "4i", 0.3342, 0, 0.1101]], "relaxed_in": "r²SCAN", "starting_structure": "a calculated one from the Alexandria database"}, "values": {"mean_charges_e": {"Pd": -0.1, "Pt": -0.4, "Cu": 0.35}, "charges_of_unlike_sites_e": {"Pt1": -0.5, "Pt2": -0.35}, "mean_basin_volumes_Å3": {"Pd": 14.7, "Pt": 17.0, "Cu": 10.6}}, "ground_state": {"method": "r²SCAN", "program": "our DFT code", "energy_above_hull_meV_per_atom": 28, "magnetic_order": "none"}, "run_times": {"this_property": ["Our DFT code, r²SCAN single point with Bader charges (9 atoms, 768 k-points): 14 s on 16 vCPUs (AMD EPYC)."]}}